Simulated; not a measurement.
{"formula": "NiPtSn", "space_group": "P2_1/m", "property": "band gap", "method": {"name": "HSE06, without phonons or spin–orbit coupling", "program": "dft", "known_error": "In our tests HSE06 closed several narrow gaps, of up to 0.3 eV, and an optical one of 0.75 eV. A zero can also be false where the real crystal has a lower symmetry."}, "caution": "The crystal's structure or ground state is in some doubt; see the notes after the results.", "values": {"band_gap_eV": 0.0}, "structure": {"cell": {"a": 4.014, "b": 3.818, "c": 6.221, "beta": 100.83}, "sites": [["Ni", "2e", 0.2452, 0.25, 0.4935], ["Pt", "2e", 0.8333, 0.25, 0.8278], ["Sn", "2e", 0.6693, 0.25, 0.2251]], "relaxed_in": "r²SCAN", "starting_structure": "a calculated one from the Alexandria database"}, "ground_state": {"method": "r²SCAN", "program": "dft", "energy_above_hull_meV_per_atom": 108, "band_gap_eV": 0.0, "band_gap_with_spin_orbit_eV": 0.0, "magnetic_order": "ferromagnetic", "kind_of_order_is_decided_in_this_method": false}, "notes_on_the_results": {"notes": ["Neither spin has a gap at the Fermi level in HSE06.", "The remaining notes are on the crystal's structure and ground state.", "The magnetic order is undecided, since a rougher run with opposed spins, which are slight within the atomic spheres, ended near or below parallel spins and wasn't followed up. DFT often gives a metal weak moments that the real one lacks, so this one's may not be real."]}, "run_times": {"this_property": ["HSE06 single point with band energies (6 atoms, 168 k-points, bands at 13 k-points, spin-polarised): 49 s on 16 vCPUs (AMD EPYC)."]}}